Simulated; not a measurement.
{"formula": "CuMnPa2O8", "space_group": "P1", "property": "band gap", "method": {"name": "HSE06, without phonons or spin–orbit coupling, but for the values that name the coupling", "program": "dft", "known_error": "In our tests on 44 magnetic insulators of 3d metals, HSE06 missed the measured gap, mostly an edge of absorption, by 0.7 eV on average, and was usually too wide."}, "notes": ["Whether the gap is direct is judged in the zone of the magnetic cell, which is twice as large as the crystal's primitive cell and folds its bands.", "Excitations within a partly filled d shell can absorb light far below this gap.", "That is with the moments along c, and is only an estimate, since a magnet's band edges may be other states in the two methods.", "The remaining notes are on the crystal's structure and ground state.", "Few compounds of Pa have been made, so a missing competing phase is likelier than usual.", "r²SCAN binds monovalent Cu in oxides too weakly against divalent Cu and the metal, by about 0.1 eV for each Cu atom in our test against measurement. So it makes Cu₂O unstable against CuO and Cu, though the real one is stable.", "r²SCAN can choose the wrong magnetic order, or give one to a crystal that really has none."], "values": {"band_gap_eV": 2.78, "gap_type": "indirect", "least_direct_gap_eV": 2.94, "band_gap_with_spin_orbit_eV": 2.77}, "structure": {"cell": {"a": 5.006, "b": 5.228, "c": 6.219, "alpha": 109.88, "beta": 107.15, "gamma": 99.42}, "sites": [["Cu", "1a", 0, 0, 0], ["Mn", "1a", 0.3196, 0.7819, 0.6603], ["Pa", "1a", 0.5353, 0.5111, 0.0825], ["Pa", "1a", 0.7725, 0.2336, 0.5434], ["O", "1a", 0.1315, 0.079, 0.749], ["O", "1a", 0.1706, 0.6545, 0.8779], ["O", "1a", 0.4128, 0.2429, 0.243], ["O", "1a", 0.4491, 0.8155, 0.4105], ["O", "1a", 0.5571, 0.5482, 0.7235], ["O", "1a", 0.664, 0.122, 0.8681], ["O", "1a", 0.8468, 0.9221, 0.2282], ["O", "1a", 0.9675, 0.5193, 0.4097]], "relaxed_in": "r²SCAN", "starting_structure": "a calculated one from the Alexandria database"}, "ground_state": {"method": "r²SCAN", "program": "dft", "energy_above_hull_meV_per_atom": 74, "band_gap_eV": 1.23, "band_gap_with_spin_orbit_eV": 1.21, "magnetic_order": "antiferromagnetic"}, "notes_on_the_results": {"notes": ["The gap with spin–orbit coupling is HSE06's, less the 0.01 eV that the coupling takes from the gap in r²SCAN on this structure.", "The remaining notes are on the crystal's structure and ground state.", "The crystal's relaxation began in space group I-4 with 12 atoms in the primitive cell, and didn't keep that symmetry."]}, "run_times": {"this_property": ["HSE06 single point with band energies (24 atoms, 32 k-points, bands at 6 k-points, spin-polarised): 16 min on 16 vCPUs (Intel Xeon)."]}}